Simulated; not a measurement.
{"formula": "Sr2AuIn5", "space_group": "Cmcm", "property": "plasma frequency and Fermi velocity", "method": {"name": "r²SCAN", "program": "The DFT code and BoltzTraP2 26.3.1", "known_error": "In our tests on 28 metals, its plasma frequencies missed the measured ones by 13% in the median and were mostly too high, most of all in the magnets Fe and FeSn, at 1.7 and 2.6 times the measured."}, "notes": ["BoltzTraP2 interpolated the bands from 1502 irreducible k-points. The sums over the Fermi surface are at 300 K, without spin–orbit coupling. The plasma frequency is Drude's, unscreened. All electrons are taken to have one mean free path λ, which isn't calculated. Correlations that make electrons heavier are left out."], "values": {"plasma_frequency_eV": 3.25, "rms_fermi_velocity_1e5_m_per_s": 5.55, "resistivity_times_mean_free_path_1e-16_ohm_m2": 27.9, "lowest_plasma_frequency_eV": 2.74, "highest_plasma_frequency_eV": 3.66, "resistivity_times_mean_free_path_along_best_axis_1e-16_ohm_m2": 21.5, "resistivity_times_mean_free_path_along_worst_axis_1e-16_ohm_m2": 39.5}, "structure": {"cell": {"a": 4.78, "b": 18.418, "c": 10.229}, "sites": [["Sr", "4a", 0, 0, 0], ["Sr", "4c", 0, 0.1931, 0.25], ["Au", "4c", 0, 0.5561, 0.25], ["In", "4c", 0, 0.4094, 0.25], ["In", "8f", 0, 0.192, 0.6049], ["In", "8f", 0, 0.357, 0.5321]], "relaxed_in": "r²SCAN", "starting_structure": "a calculated one from the Alexandria database"}, "ground_state": {"method": "r²SCAN", "program": "dft", "energy_above_hull_meV_per_atom": 57, "magnetic_order": "none"}, "notes_on_the_results": {"notes": ["The plasma frequency is 3.66 eV along a, 3.29 along c and 2.74 along b, with a root mean square of 3.25. On their own k-mesh, these sums have 0.37 states per eV and atom at the Fermi level.", "The resistivity times λ is 21.5 × 10⁻¹⁶ Ω m² along a, 27.9 along c and 39.5 along b, with a harmonic mean of 27.9."]}, "run_times": {"this_property": ["r²SCAN single point with band energies, 10 runs (16 atoms, 120 k-points): from 11 s (bands at 45 k-points) to 86 s (bands at 751 k-points) on 16 vCPUs, summing to 8.1 min.", "BoltzTraP2, band interpolation and Boltzmann transport, 5 runs (16 atoms, 9 bands): from 4 s (45 irreducible k-points) to 20 s (1,502 irreducible k-points) on 4 vCPUs (AMD EPYC), summing to 44 s.", "Together these used 2.2 vCPU-hours."]}}